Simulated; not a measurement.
{"formula": "CuS3O9", "space_group": "Cc", "property": "dielectric response", "method": {"name": "r²SCAN finite displacements for the vibrations and the Born charges, by forces and Berry phases, and HSE06 perturbation theory for the electronic permittivity, at 0 K, in its magnetic order and averaged over that order's domains", "program": "dft", "known_error": "In our tests of this method on magnetic insulators in which HSE06 gave a value, most of them with a U, the electronic permittivity was typically 5% from the measured one (12 crystals, whose mean errors reached 10%), and the static one typically 7% (15, many measured at room temperature, whose mean errors reached 21%)."}, "notes": ["Perturbation theory here doesn't take r²SCAN with spin, so the electronic permittivity is HSE06's, on the same structure.", "The indices and the reflectance, at normal incidence, hold well below the gap and above the vibrations, and the polarisability is by Clausius and Mossotti's relation. A single permittivity is a mean over directions, and the single index and the reflectance follow from the mean electronic permittivity. The principal indices are listed lowest first, and the birefringence is their spread.", "Tensors have x along a and y in the plane of a and b, and a Born tensor is that of the atom at its site's listed position, with a row for each direction of the field. An element's sites are numbered in the structure's order.", "The listed frequencies are harmonic, at Γ and transverse, with each degenerate set given once. Stability away from Γ wasn't calculated.", "The static permittivity is for a cell that keeps its shape, so it leaves out any part from a piezoelectric strain.", "The remaining notes are on the crystal's structure and ground state.", "r²SCAN binds monovalent Cu in oxides too weakly against divalent Cu and the metal, by about 0.1 eV for each Cu atom in our test against measurement. So it makes Cu₂O unstable against CuO and Cu, though the real one is stable.", "r²SCAN can choose the wrong magnetic order, or give one to a crystal that really has none."], "caution": "Some of these results are doubtful; see the notes after them.", "values": {"static_permittivity": 5.47, "electronic_permittivity": 2.59, "ionic_permittivity": 2.88, "refractive_index": 1.61, "principal_refractive_indices": [1.576, 1.597, 1.657], "birefringence": 0.081, "reflectance_below_the_gap": 0.055, "electronic_polarisability_Å3_per_formula_unit": 14.7, "static_permittivity_tensor": [[6.72, 0, 1.17], [0, 4.48, 0], [1.17, 0, 5.22]], "electronic_permittivity_tensor": [[2.5, 0, 0.06], [0, 2.55, 0], [0.06, 0, 2.73]], "born_charges_e": [{"site": "Cu", "mean": 2.36, "tensor": [[2.25, 0.52, -0.38], [0.45, 2.37, 0.55], [-0.05, 0.19, 2.47]]}, {"site": "S1", "mean": 3.93, "tensor": [[4.1, -0.02, -0.55], [0.59, 3.65, -0.3], [0.75, -1.25, 4.05]]}, {"site": "S2", "mean": 1.83, "tensor": [[1.18, -0.24, 0.55], [-0.2, 1.73, -0.19], [0.36, -0.07, 2.58]]}, {"site": "S3", "mean": 3.99, "tensor": [[4.24, -0.21, 0.87], [-1.07, 3.69, 0.11], [-0.39, 0.76, 4.04]]}, {"site": "O1", "mean": -1.17, "tensor": [[-0.91, 0.07, 0.07], [0, -1.31, -0.33], [-0.06, -0.2, -1.3]]}, {"site": "O2", "mean": -1.49, "tensor": [[-0.78, 0.1, 0.11], [0.05, -2.17, -0.64], [-0.14, -1.37, -1.51]]}, {"site": "O3", "mean": -1.54, "tensor": [[-2.13, -0.51, 1.09], [-0.85, -1.03, 0.54], [0.69, 0.44, -1.45]]}, {"site": "O4", "mean": -0.84, "tensor": [[-0.5, 0.08, -0.24], [-0.01, -0.63, -0.01], [-0.08, 0.62, -1.4]]}, {"site": "O5", "mean": -1.81, "tensor": [[-2.0, -0.14, -1.24], [-0.2, -0.94, -0.3], [-1.22, -0.18, -2.5]]}, {"site": "O6", "mean": -1.19, "tensor": [[-1.18, -0.41, 0.01], [-0.3, -1.49, 0.13], [0.2, 0.11, -0.91]]}, {"site": "O7", "mean": -0.89, "tensor": [[-0.7, -0.46, -0.4], [-0.33, -0.76, -0.09], [-0.58, -0.64, -1.23]]}, {"site": "O8", "mean": -1.63, "tensor": [[-0.98, -0.14, 0.02], [-0.4, -1.98, 0.98], [0.27, 1.48, -1.94]]}, {"site": "O9", "mean": -1.54, "tensor": [[-2.59, 0.44, 0.1], [1.04, -1.15, -0.18], [0.26, -0.2, -0.88]]}], "infrared_active_frequencies_cm-1": [58, 66, 74, 78, 84, 86, 88, 97, 106, 106, 115, 117, 118, 121, 132, 133, 140, 144, 150, 152, 159, 160, 170, 173, 185, 187, 194, 204, 205, 252, 260, 293, 298, 315, 317, 332, 333, 374, 403, 452, 458, 493, 498, 519, 522, 523, 530, 550, 553, 573, 574, 588, 588, 650, 650, 712, 717, 734, 740, 1026, 1029, 1071, 1090, 1107, 1138, 1140, 1146, 1152, 1201, 1288, 1300, 1339, 1339, 1349, 1359], "permittivity_that_each_adds": [0.03, 0.0, 0.0, 0.01, 0.03, 0.0, 0.03, 0.35, 0.0, 0.04, 0.05, 0.01, 0.0, 0.1, 0.06, 0.09, 0.0, 0.05, 0.27, 0.02, 0.01, 0.03, 0.01, 0.01, 0.07, 0.0, 0.02, 0.05, 0.05, 0.21, 0.04, 0.11, 0.02, 0.03, 0.05, 0.02, 0.0, 0.01, 0.0, 0.01, 0.02, 0.01, 0.0, 0.27, 0.03, 0.03, 0.0, 0.0, 0.01, 0.0, 0.02, 0.0, 0.01, 0.0, 0.0, 0.03, 0.01, 0.17, 0.0, 0.03, 0.0, 0.01, 0.0, 0.0, 0.03, 0.02, 0.1, 0.07, 0.0, 0.03, 0.0, 0.01, 0.01, 0.01, 0.01], "other_optical_frequencies_cm-1": [], "highest_polar_longitudinal_frequency_cm-1": 1380}, "structure": {"cell": {"a": 13.399, "b": 7.485, "c": 8.819, "beta": 126.75}, "sites": [["Cu", "4a", 0, 0.2422, 0], ["S", "4a", 0.1026, 0.457, 0.8038], ["S", "4a", 0.2379, 0.039, 0.7593], ["S", "4a", 0.364, 0.4897, 0.6234], ["O", "4a", 0.0514, 0.3308, 0.6548], ["O", "4a", 0.0801, 0.3531, 0.251], ["O", "4a", 0.0824, 0.4232, 0.947], ["O", "4a", 0.1643, 0.0405, 0.0726], ["O", "4a", 0.253, 0.4335, 0.9143], ["O", "4a", 0.3202, 0.3352, 0.6608], ["O", "4a", 0.3321, 0.0756, 0.4106], ["O", "4a", 0.3925, 0.3534, 0.2418], ["O", "4a", 0.4629, 0.46, 0.601]], "relaxed_in": "r²SCAN", "starting_structure": "a calculated one from the Alexandria database"}, "ground_state": {"method": "r²SCAN", "program": "dft", "energy_above_hull_meV_per_atom": 29, "magnetic_order": "antiferromagnetic"}, "notes_on_the_results": {"notes": ["Of the 2.88 that the ions add to the mean permittivity, 0.35 comes from the vibration at 97 cm⁻¹ (kinetic energy 39% O, 32% S and 29% Cu), 0.27 from that at 150 cm⁻¹ (67% O, 18% S and 15% Cu) and 0.27 from that at 519 cm⁻¹ (51% S and 48% O). The polar vibrations' mean frequency, weighted by what each adds and taken over inverse squares, is 171 cm⁻¹. That leaves out those under 88 cm⁻¹, which together add only 0.07.", "The lowest optical vibration's kinetic energy is 60% O, 23% Cu and 16% S, and the highest one's 57% O and 43% S.", "Where the gap without exact exchange is narrow or closed, as it is here, HSE06's electronic permittivity can be far off.", "For comparison, the crystal was relaxed again and calculated wholly in PBEsol, with a U of 7 eV on Cu. Its volume there is 1.3% larger. Its gap on the k-mesh is then 1.75 eV. That gives a mean electronic permittivity of 3.06 and a static one of 6.42, with the lowest vibration at 53 cm⁻¹. That relaxation, and any run in PBEsol with phonons or Berry phases, count in this record's times, but not in its values.", "The remaining notes are on the crystal's structure and ground state.", "Without a U, the gap in r²SCAN of a compound with moments on an open d shell can be several times too narrow."]}, "run_times": {"this_property": ["r²SCAN finite-difference Γ-point phonons with their ground state (52 atoms, 40 k-points, spin-polarised): 4.1 h on 16 vCPUs (Intel Xeon).", "r²SCAN single point with Berry-phase polarisation, 157 runs (52 atoms, 75 k-points, spin-polarised): 1.9 to 8.2 min each on 16 vCPUs, summing to 7.5 h.", "HSE06 single point (52 atoms, 18 k-points, spin-polarised): 6.7 min on 16 vCPUs (Intel Xeon).", "HSE06 DFPT permittivity and Born charges with their ground state (52 atoms, 18 k-points, further k-points of its own for the field's response, spin-polarised): 45 min on 32 vCPUs (Intel Xeon).", "PBEsol+U single point, 3 runs (52 atoms, spin-polarised): from 23 s (18 k-points) to 87 s (75 k-points) on 16 vCPUs (AMD EPYC), summing to 2.3 min.", "PBEsol+U search for the lowest filling of the orbitals (52 atoms, 4 k-points, spin-polarised, light settings): 65 s on 4 vCPUs (AMD EPYC).", "PBEsol+U relaxation (52 atoms, 18 k-points, spin-polarised, 10 steps): 85 s on 16 vCPUs (AMD EPYC).", "PBEsol+U single point with band energies, 2 runs (52 atoms, 75 k-points, spin-polarised): 2.5 min (bands at 53 k-points) and 3.7 min (bands at 96 k-points) on 16 vCPUs (AMD EPYC).", "PBEsol+U DFPT Γ-point phonons, permittivity and Born charges with their ground state (52 atoms, 24 k-points, further k-points of its own for the field's response, spin-polarised): 98 min on 16 vCPUs (Intel Xeon).", "Together these used 240 vCPU-hours."]}}